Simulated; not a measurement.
{"formula": "Y5Ni2Sb", "space_group": "I4/mcm", "property": "plasma frequency and Fermi velocity", "method": {"name": "r²SCAN", "program": "The DFT code and BoltzTraP2 26.3.1", "known_error": "In our tests on 28 metals, its plasma frequencies missed the measured ones by 13% in the median and were mostly too high, most of all in the magnets Fe and FeSn, at 1.7 and 2.6 times the measured."}, "notes": ["BoltzTraP2 interpolated the bands from 2555 irreducible k-points. The sums over the Fermi surface are at 300 K, without spin–orbit coupling. The plasma frequency is Drude's, unscreened. All electrons are taken to have one mean free path λ, which isn't calculated. Correlations that make electrons heavier are left out."], "structure": {"cell": {"a": 7.671, "c": 13.292}, "sites": [["Y", "4c", 0, 0, 0], ["Y", "16l", 0.1565, 0.6565, 0.1368], ["Ni", "8h", 0.3692, 0.8692, 0], ["Sb", "4a", 0, 0, 0.25]], "relaxed_in": "r²SCAN", "starting_structure": "a calculated one from the Materials Project"}, "values": {"plasma_frequency_eV": 1.94, "rms_fermi_velocity_1e5_m_per_s": 2.11, "resistivity_times_mean_free_path_1e-16_ohm_m2": 30.3, "lowest_plasma_frequency_eV": 1.9, "highest_plasma_frequency_eV": 2.02, "resistivity_times_mean_free_path_along_best_axis_1e-16_ohm_m2": 30.3, "resistivity_times_mean_free_path_along_worst_axis_1e-16_ohm_m2": 30.4}, "ground_state": {"method": "r²SCAN", "program": "dft", "energy_above_hull_meV_per_atom": 16, "magnetic_order": "none"}, "notes_on_the_results": {"notes": ["The plasma frequency is 1.90 eV in the ab plane and 2.02 along c, with a root mean square of 1.94. On their own k-mesh, these sums have 0.79 states per eV and atom at the Fermi level.", "The resistivity times λ is 30.4 × 10⁻¹⁶ Ω m² in the ab plane and 30.3 along c, with a harmonic mean of 30.3."]}, "run_times": {"this_property": ["r²SCAN single point with band energies, 13 runs (16 atoms, 5×5×5 k-mesh): from 11 s (bands at 27 k-points) to 68 s (bands at 905 k-points) on 16 vCPUs (AMD EPYC), summing to 8.9 min.", "BoltzTraP2, band interpolation and Boltzmann transport, 6 runs (16 atoms, 9 bands): from 3 s (148 irreducible k-points) to 57 s (2,555 irreducible k-points) on 4 vCPUs (Intel Xeon), summing to 85 s.", "Together these used 2.5 vCPU-hours."]}}